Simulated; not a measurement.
{"material": "amorphous Si₇₄Al₁₈B₈ oxynitride with 48% N", "family": "silicate glasses and oxynitrides", "design": {"base": "Si", "second": "B", "second_percent": 8, "third": "Al", "third_percent": 18, "fourth": null, "fourth_percent": 0, "nitrogen": 48}, "nominal_atomic_percent": {"Al": 7.18, "B": 3.19, "N": 28.86, "O": 31.27, "Si": 29.5}, "method": "One cell of this glass, which learned potentials quenched from the melt and DFT then relaxed. One cell's values scatter about the glass's. Springs kept the hot anions from pairing. So fast a quench leaves more disorder than a real glass has, and the composition may really crystallise or unmix. VASP then calculated the cells in r²SCAN+rVV10 at one k-point, without spin. A cell counts as relaxed if no force is over 0.15 eV/Å. A learned potential proposes how the ions follow a strain or a field, and directions in which it slides are pinned. That can leave one cell's modulus a fifth too high. The moduli are Voigt's averages, an upper bound. Neighbours are counted within 1.32 times the cation's usual distance to its three nearest anions, and their means are over the cations. The mean bond length averages each kind of bond's median. The formation energy is from the elements' crystals and molecules, whose runs had their own cutoff and k-meshes, with no correction. The electrons' responses are plain r²SCAN's. The spectrum is of independent electrons on a finer mesh, with the empty bands raised by HSE06's shift. Tauc's line is fitted where α is 30,000 to 200,000 per cm, and no gap is given where it ends well below the cells' lowest transitions. The index is at 633 nm, from ε∞ in a finite field, with that spectrum's dispersion.", "check_against_measurements": {"summary": "Against measurements on dense films and bulk glasses of oxides and oxynitrides, this method's mean error, and its root-mean-square error in a change, were: density 1% low and 5% (45 cases); Young's modulus 18% low and 21% (29 cases); index 1% high and 3% (34 cases); dielectric constant κ 3% low and 37% (76 cases); Tauc gap 13% low and 23% (31 cases, and 1 with no value). Over amorphous materials of all sorts, they were 1% high and 2% for 50 bond lengths, and 1% high and 13% for 53 coordination numbers. No formation energy or thermal conductivity was compared.", "properties": {"density": {"bar": "met", "least_change_taken_as_resolved": "12%"}, "Young's modulus": {"bar": "missed, with an error in a change of 21% (23% among films), against a bar of 11% and 64% for predicting no change", "least_change_taken_as_resolved": "26%"}, "refractive index": {"bar": "missed, with an error in a change of 4.1% among films, against a bar of 3.5% and 19% for predicting no change", "least_change_taken_as_resolved": "7%"}, "dielectric constant κ": {"bar": "missed, with an error in a change of 37% (45% among films), against a bar of 15% and 90% for predicting no change", "least_change_taken_as_resolved": "45%"}, "Tauc gap": {"bar": "missed, with an error in a change of 23%, against a bar of 9% and 39% for predicting no change", "least_change_taken_as_resolved": "26%"}, "mean bond length": {"bar": "missed, with an error in a change of 2.7% among films, against a bar of 2% and 22% for predicting no change", "least_change_taken_as_resolved": "4%"}, "mean coordination number": {"bar": "missed, with an error in a change of 13% (15% among films), against a bar of 10% and 69% for predicting no change", "least_change_taken_as_resolved": "17%"}}}, "caution": "Some of these results are doubtful; see the notes after them.", "atoms_in_the_cell": {"Al": 7, "B": 3, "N": 28, "O": 31, "Si": 29}, "density_g_per_cm3": 2.819, "youngs_modulus_gpa": 168.625, "mean_coordination": 4.0, "mean_bond_length_angstrom": 1.717, "formation_energy_ev_per_atom": -1.978, "bulk_modulus_gpa": 118.924, "shear_modulus_gpa": 66.72, "failures": [], "structure_from_the_learned_potential": {"cubic_cell_side_angstrom": 10.437, "positions_angstrom": {"Al": [[6.166, 4.945, 5.944], [2.481, 6.898, 6.466], [2.755, 6.032, 2.9], [0.814, 1.104, 9.145], [7.185, 3.527, 3.707], [3.522, 2.035, 0.037], [5.454, 5.398, 1.252]], "B": [[10.33, 4.732, 2.317], [5.169, 7.538, 5.558], [1.235, 4.769, 0.813]], "N": [[6.964, 9.965, 8.529], [4.378, 2.601, 6.754], [8.804, 4.907, 2.028], [2.694, 5.005, 7.257], [6.02, 4.653, 7.769], [6.331, 6.909, 5.508], [0.996, 5.904, 1.855], [10.272, 7.578, 8.676], [7.116, 0.803, 0.523], [3.938, 8.082, 5.675], [6.205, 8.628, 0.355], [9.412, 0.735, 9.104], [0.368, 1.411, 5.736], [2.138, 3.179, 5.356], [4.191, 6.808, 2.132], [1.332, 2.701, 8.212], [0.576, 3.698, 1.473], [8.577, 7.428, 3.61], [7.493, 6.952, 8.967], [4.428, 0.657, 9.797], [6.794, 4.702, 0.125], [1.514, 1.505, 3.03], [7.835, 4.966, 4.854], [8.743, 2.522, 4.221], [9.196, 7.324, 0.855], [4.793, 6.013, 9.962], [10.386, 4.218, 6.148], [1.693, 9.95, 8.95]], "O": [[9.242, 9.331, 7.044], [2.046, 6.001, 4.725], [6.378, 2.905, 5.184], [0.015, 4.602, 3.799], [6.292, 2.155, 8.733], [3.091, 4.336, 2.95], [5.765, 9.308, 2.604], [2.703, 0.209, 5.203], [4.517, 4.856, 5.279], [1.768, 1.714, 0.232], [2.571, 7.35, 8.372], [6.639, 6.672, 2.006], [8.991, 6.924, 6.237], [1.374, 7.993, 0.322], [8.308, 9.613, 2.115], [1.878, 4.845, 10.04], [9.938, 1.086, 1.268], [8.256, 1.094, 6.53], [0.29, 8.571, 2.676], [9.253, 10.119, 4.421], [3.676, 8.659, 10.043], [3.815, 3.348, 9.176], [5.257, 0.26, 5.506], [5.239, 7.865, 8.242], [9.348, 5.198, 9.733], [4.315, 2.155, 3.992], [5.768, 4.091, 2.739], [3.846, 9.969, 7.516], [1.018, 7.866, 6.334], [4.26, 2.668, 1.388], [8.73, 2.876, 0.03]], "Si": [[0.82, 2.789, 6.622], [2.318, 4.068, 8.663], [9.242, 3.984, 4.909], [3.411, 9.969, 9.065], [6.315, 5.593, 9.188], [8.761, 1.293, 0.152], [0.828, 1.984, 1.647], [4.281, 3.285, 2.836], [1.316, 8.301, 9.176], [6.871, 9.807, 1.421], [6.558, 8.388, 9.105], [9.252, 9.007, 3.265], [8.404, 4.371, 0.367], [1.738, 1.391, 4.609], [7.958, 6.706, 5.024], [1.206, 4.63, 4.981], [5.396, 7.913, 1.782], [9.192, 1.136, 5.175], [6.114, 0.734, 9.517], [5.147, 1.877, 5.378], [4.049, 7.306, 9.232], [10.005, 7.921, 7.007], [0.37, 7.498, 1.443], [3.903, 9.833, 5.935], [8.473, 0.083, 7.828], [5.216, 3.189, 8.133], [9.072, 6.803, 9.624], [8.276, 6.577, 2.119], [3.508, 3.956, 6.149]]}}, "structure_relaxed_by_dft": {"cubic_cell_side_angstrom": 10.426, "positions_angstrom": {"Al": [[6.166, 4.927, 5.927], [2.482, 6.893, 6.456], [2.749, 6.026, 2.901], [0.809, 1.109, 9.133], [7.181, 3.534, 3.703], [3.519, 2.04, 0.04], [5.443, 5.39, 1.251]], "B": [[10.319, 4.725, 2.315], [5.162, 7.531, 5.551], [1.239, 4.753, 0.818]], "N": [[6.95, 9.954, 8.514], [4.367, 2.594, 6.746], [8.791, 4.898, 2.026], [2.693, 5.003, 7.247], [6.011, 4.646, 7.754], [6.331, 6.912, 5.515], [0.995, 5.899, 1.862], [10.26, 7.565, 8.663], [7.103, 0.806, 0.525], [3.928, 8.078, 5.657], [6.191, 8.624, 0.346], [9.397, 0.727, 9.093], [0.367, 1.413, 5.731], [2.134, 3.176, 5.341], [4.189, 6.791, 2.136], [1.337, 2.699, 8.205], [0.578, 3.688, 1.477], [8.569, 7.419, 3.605], [7.485, 6.938, 8.956], [4.42, 0.655, 9.793], [6.784, 4.692, 0.128], [1.532, 1.479, 3.018], [7.827, 4.97, 4.848], [8.731, 2.524, 4.22], [9.189, 7.324, 0.851], [4.786, 6.003, 9.953], [10.379, 4.22, 6.146], [1.688, 9.943, 8.936]], "O": [[9.231, 9.322, 7.032], [2.05, 6.001, 4.716], [6.369, 2.922, 5.187], [0.009, 4.605, 3.799], [6.289, 2.152, 8.724], [3.076, 4.327, 2.96], [5.75, 9.309, 2.595], [2.708, 0.224, 5.212], [4.513, 4.866, 5.271], [1.767, 1.718, 0.225], [2.563, 7.339, 8.362], [6.631, 6.67, 1.992], [8.989, 6.906, 6.233], [1.378, 7.974, 0.315], [8.292, 9.6, 2.107], [1.882, 4.84, 10.037], [9.928, 1.073, 1.272], [8.239, 1.1, 6.524], [0.291, 8.569, 2.674], [9.23, 10.115, 4.413], [3.673, 8.646, 10.036], [3.814, 3.34, 9.164], [5.27, 0.256, 5.506], [5.227, 7.845, 8.225], [9.345, 5.184, 9.726], [4.321, 2.147, 3.99], [5.76, 4.093, 2.746], [3.847, 9.961, 7.513], [1.023, 7.864, 6.327], [4.265, 2.68, 1.383], [8.731, 2.865, 0.032]], "Si": [[0.821, 2.792, 6.617], [2.317, 4.07, 8.656], [9.23, 3.985, 4.915], [3.403, 9.958, 9.062], [6.307, 5.579, 9.177], [8.751, 1.281, 0.154], [0.83, 1.975, 1.647], [4.272, 3.281, 2.84], [1.312, 8.295, 9.161], [6.858, 9.796, 1.412], [6.548, 8.372, 9.087], [9.238, 9.0, 3.261], [8.392, 4.357, 0.371], [1.737, 1.391, 4.603], [7.946, 6.707, 5.023], [1.203, 4.628, 4.972], [5.384, 7.904, 1.779], [9.181, 1.142, 5.171], [6.103, 0.73, 9.507], [5.148, 1.876, 5.381], [4.039, 7.293, 9.223], [9.996, 7.912, 6.998], [0.373, 7.492, 1.441], [3.905, 9.821, 5.93], [8.457, 0.083, 7.815], [5.214, 3.184, 8.12], [9.063, 6.79, 9.614], [8.267, 6.572, 2.112], [3.505, 3.956, 6.136]]}}, "notes_on_the_results": {"known_limit": "Over the 6 cells of amorphous Si₇₄Al₁₈B₈ oxynitride with 48% N, 2 of the 19 B atoms have only two neighbours. The learned potential's fast quench often leaves such atoms, so boron's coordination here, and the properties that depend on it, needn't be a real glass's."}, "run_times": ["melt and quench on the learned potential PET-MAD-S 1.6 (with VASP's single points, to correct its pressure), 6 runs (98 to 103 atoms): 6,176 to 7,464 s each on 4 vCPUs (AMD EPYC).", "r²SCAN+rVV10 relaxation in VASP, 6 runs (98 to 103 atoms): 278 to 331 s each on 16 vCPUs (AMD EPYC).", "r²SCAN response to a field in VASP, 4 runs (98 to 103 atoms): 419 to 1,195 s each on 16 vCPUs (AMD EPYC, Intel Xeon).", "r²SCAN+rVV10 force constants in VASP, 4 runs (98 to 103 atoms): 364 to 573 s each on 16 vCPUs (AMD EPYC, Intel Xeon).", "r²SCAN+rVV10 elastic constants in VASP, 6 runs (98 to 103 atoms): 462 to 901 s each on 16 vCPUs (AMD EPYC, Intel Xeon).", "HSE06 levels in VASP, 4 runs (98 to 103 atoms): 67 to 135 s each on 16 vCPUs (AMD EPYC, Intel Xeon).", "r²SCAN optical spectrum in VASP, 4 runs (98 to 103 atoms): 284 to 501 s each on 16 vCPUs (AMD EPYC, Intel Xeon)."]}